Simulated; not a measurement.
{"pair": "Li–Ba", "atomic_numbers": [3, 56], "series": ["Short-range repulsion between Li and another atom", "Short-range repulsion between Ba and another atom"], "about": "The energy of two neutral atoms as they're pushed together, over that of the separate atoms in the same method. It sets how an ion scatters and slows in plasma etching, sputtering and implantation. Each value is that of the lowest electronic state found with the nuclei at rest. A real collision can be too fast to stay in that state, and can eject electrons, and in a solid the neighbours change the last few eV.", "method": "All-electron calculations in PySCF, spin-unrestricted, with scalar relativity (spin-free X2C), Gaussian nuclei, density fitting and no spin–orbit coupling. The basis is Dyall's uncontracted all-electron triple-zeta one, to which we added even-tempered diffuse functions, and d and f functions in its gaps. It has no counterpoise correction. Of the functionals, r²SCAN is the main one, and only ωB97M-V has a term for dispersion.", "search": "At each distance r²SCAN searched the spins and the numbers of filled σ, π, δ and φ orbitals, in the like double-zeta basis, with real orbitals and the symmetry C2v. It moved one electron at a time, tried the neighbouring distances' configurations and orbitals, and tried opposite spins on the two atoms. The other methods ranked up to twelve of its configurations within 2 eV of its lowest, in that basis. Its own lowest few and each of theirs were then run in the triple-zeta basis, where each method gives its lowest. They all start from r²SCAN's orbitals, so they can miss a state that it puts higher or lacks, as where Hartree–Fock would part the two spins further, or slide into another of the same symmetry. No solution's stability was tested, so one may be a saddle point, and too high. For each free atom, up to eight within 2 eV were run in every method. A d-block atom was also run from every high-spin filling of its s and d orbitals, and of their hybrids. Under about 100 eV, Hartree–Fock then made a like search of its own for the pair, and gives the lower of its two results. MP2 and CCSD(T) weren't run on that search's states.", "correlated_methods": "CCSD(T) is unrestricted MP2 in the triple-zeta basis, plus the difference between CCSD(T) and MP2 in the double-zeta one, without its highest empty orbitals. For the pair it's the lowest over the configurations that are lowest in r²SCAN, ωB97M-V or MP2. A run with an amplitude over 0.6 has broken down, and isn't counted, for the pair or for an atom. CCSD(T) also needs the same Hartree–Fock determinant in both bases. So under 100 eV it isn't given where a jump in the difference between their MP2 correlation energies suggests otherwise, as at about 0.2% of points. MP2 and CCSD(T) correlate the outer 31 of the 59 electrons, and are given only at distances where a gap still lies between those and the rest. In MP2 tests of four heavy pairs that freeze shallow shells, that raised the repulsion by up to 4% at 20 to 110 eV, and by up to 16% at a few eV.", "formulas": "ZBL, Kr–C and Molière aren't calculations of this pair. They're the general screened Coulomb formulas that simulators of sputtering and implantation use, with the last two on Firsov's screening length, as in SDTrimSP's manual (Mutzke et al., report IPP 2019-02).", "numerical_checks": "A sample of 89 pairs was searched again, about twice as widely. Atoms with open d shells are the hardest to search, and there is one such atom in 39 of those pairs, and two in 14. Of the sample's 1845 distances, the second search was over 0.05 eV lower at 5 (at worst by 0.08 eV, for Mg–La at 2.2 Å, or 4% of its energy of 2.11 eV), and the first at 4 (at worst by 0.12 eV, for Br–Zr at 2 Å, or 7.1% of its energy of -1.67 eV). At 24 test geometries of 12 pairs, a much finer grid, exact integrals on the same density, and dropping fewer nearly dependent functions each moved r²SCAN's repulsion by at most 0.004 eV, and at most 0.7%.", "lab_check": "This sort of pair hasn't been checked against measurements, which we have only for pairs of noble gases. Pairs of noble gases missed our check against 26 curves of 14 pairs, which were fitted to the scattering of fast beams between 1954 and 1974, and mostly come from one review (Leonas, Sov. Phys. Usp. 15, 266 (1973)). At the middles of those curves, from 0.4 to 78 eV, r²SCAN's closest approach is off by a mean 5.4% (the mark was 5%, the signed mean is +3.7% and the worst 13%), CCSD(T)'s by 5.4% and the ZBL formula's by 9.7%. In its changes between pairs, of a mean 0.61 Å, r²SCAN is off by 21% (the mark was a third), with the right sign in 219 of the 222 over 0.1 Å.", "doubts": ["Some of these results are doubtful; see the notes after them."], "free_atoms_in_r²SCAN": {"Li": {"spin": 1, "highest_filled_level_eV": -3.26}, "Ba": {"spin": 0, "highest_filled_level_eV": -3.21}}, "energies_eV": [{"distance_Å": 0.1, "r²SCAN": 11098.0, "LDA": 11092.3, "PBE0": 11097.1, "ωB97M-V": 11098.4, "Hartree–Fock": 11105.5, "MP2": 11101.1, "CCSD(T)": 11100.7, "ZBL": 11518.7, "Kr–C": 11206.8, "Molière": 10714.5}, {"distance_Å": 0.125, "r²SCAN": 7682.5, "LDA": 7677.1, "PBE0": 7682.1, "ωB97M-V": 7683.5, "Hartree–Fock": 7691.6, "MP2": 7686.0, "CCSD(T)": 7686.1, "ZBL": 7964.9, "Kr–C": 7697.1, "Molière": 7372.0}, {"distance_Å": 0.15, "r²SCAN": 5622.6, "LDA": 5617.0, "PBE0": 5622.2, "ωB97M-V": 5623.6, "Hartree–Fock": 5633.1, "MP2": 5626.4, "CCSD(T)": 5626.7, "ZBL": 5782.3, "Kr–C": 5565.0, "Molière": 5339.8}, {"distance_Å": 0.2, "r²SCAN": 3319.0, "LDA": 3313.5, "PBE0": 3318.8, "ωB97M-V": 3320.0, "Hartree–Fock": 3329.1, "MP2": 3323.1, "CCSD(T)": 3323.4, "ZBL": 3348.3, "Kr–C": 3216.9, "Molière": 3111.2}, {"distance_Å": 0.25, "r²SCAN": 2093.0, "LDA": 2088.6, "PBE0": 2093.1, "ωB97M-V": 2093.9, "Hartree–Fock": 2102.0, "MP2": 2096.5, "CCSD(T)": 2096.8, "ZBL": 2104.3, "Kr–C": 2028.4, "Molière": 1994.6}, {"distance_Å": 0.3, "r²SCAN": 1388.4, "LDA": 1384.6, "PBE0": 1388.7, "ωB97M-V": 1389.3, "Hartree–Fock": 1396.9, "MP2": 1391.5, "CCSD(T)": 1391.7, "ZBL": 1397.0, "Kr–C": 1352.8, "Molière": 1364.5}, {"distance_Å": 0.35, "r²SCAN": 967.9, "LDA": 964.3, "PBE0": 968.3, "ωB97M-V": 969.0, "Hartree–Fock": 976.3, "MP2": 971.0, "CCSD(T)": 971.3, "ZBL": 965.7, "Kr–C": 938.6, "Molière": 977.2}, {"distance_Å": 0.4, "r²SCAN": 704.4, "LDA": 700.8, "PBE0": 704.9, "ωB97M-V": 705.5, "Hartree–Fock": 711.7, "MP2": 707.3, "CCSD(T)": 707.2, "ZBL": 688.9, "Kr–C": 671.0, "Molière": 723.5}, {"distance_Å": 0.45, "r²SCAN": 528.5, "LDA": 525.1, "PBE0": 528.7, "ωB97M-V": 529.2, "Hartree–Fock": 535.5, "MP2": 531.1, "CCSD(T)": 531.1, "ZBL": 504.1, "Kr–C": 491.1, "Molière": 548.9}, {"distance_Å": 0.5, "r²SCAN": 404.1, "LDA": 400.9, "PBE0": 404.5, "ωB97M-V": 405.0, "Hartree–Fock": 411.2, "MP2": 407.0, "CCSD(T)": 406.8, "ZBL": 376.7, "Kr–C": 366.6, "Molière": 424.1}, {"distance_Å": 0.6, "r²SCAN": 243.1, "LDA": 240.6, "PBE0": 243.8, "ωB97M-V": 244.5, "Hartree–Fock": 249.7, "MP2": 246.1, "CCSD(T)": 246.1, "ZBL": 221.2, "Kr–C": 214.0, "Molière": 263.3}, {"distance_Å": 0.7, "r²SCAN": 151.2, "LDA": 149.4, "PBE0": 151.9, "ωB97M-V": 152.5, "Hartree–Fock": 156.6, "MP2": 153.7, "CCSD(T)": 153.6, "ZBL": 136.8, "Kr–C": 131.3, "Molière": 169.4}, {"distance_Å": 0.8, "r²SCAN": 98.26, "LDA": 96.89, "PBE0": 98.87, "ωB97M-V": 99.46, "Hartree–Fock": 102.5, "MP2": 100.4, "CCSD(T)": 100.3, "ZBL": 87.84, "Kr–C": 83.71, "Molière": 111.6}, {"distance_Å": 0.9, "r²SCAN": 66.68, "LDA": 65.62, "PBE0": 67.23, "ωB97M-V": 67.79, "Hartree–Fock": 70.16, "MP2": 68.57, "CCSD(T)": 68.41, "ZBL": 58.11, "Kr–C": 54.97, "Molière": 74.76}, {"distance_Å": 1.0, "r²SCAN": 46.68, "LDA": 45.84, "PBE0": 47.16, "ωB97M-V": 47.71, "Hartree–Fock": 49.61, "MP2": 48.38, "CCSD(T)": 48.23, "ZBL": 39.36, "Kr–C": 36.95, "Molière": 50.76}, {"distance_Å": 1.1, "r²SCAN": 33.17, "LDA": 32.46, "PBE0": 33.57, "ωB97M-V": 34.12, "Hartree–Fock": 35.67, "MP2": 34.69, "CCSD(T)": 34.57, "ZBL": 27.19, "Kr–C": 25.3, "Molière": 34.82}, {"distance_Å": 1.2, "r²SCAN": 23.6, "LDA": 23.01, "PBE0": 23.96, "ωB97M-V": 24.5, "Hartree–Fock": 25.77, "MP2": 24.99, "CCSD(T)": 24.88, "ZBL": 19.1, "Kr–C": 17.57, "Molière": 24.08}, {"distance_Å": 1.3, "r²SCAN": 16.72, "LDA": 16.25, "PBE0": 17.05, "ωB97M-V": 17.59, "Hartree–Fock": 18.63, "MP2": 18.02, "CCSD(T)": 17.92, "ZBL": 13.62, "Kr–C": 12.35, "Molière": 16.78}, {"distance_Å": 1.4, "r²SCAN": 11.79, "LDA": 11.45, "PBE0": 12.12, "ωB97M-V": 12.65, "Hartree–Fock": 13.48, "MP2": 13.05, "CCSD(T)": 12.94, "ZBL": 9.839, "Kr–C": 8.756, "Molière": 11.76}, {"distance_Å": 1.5, "r²SCAN": 8.294, "LDA": 8.072, "PBE0": 8.634, "ωB97M-V": 9.165, "Hartree–Fock": 9.821, "MP2": 9.532, "CCSD(T)": 9.417, "ZBL": 7.198, "Kr–C": 6.257, "Molière": 8.281}, {"distance_Å": 1.6, "r²SCAN": 5.843, "LDA": 5.729, "PBE0": 6.2, "ωB97M-V": 6.73, "Hartree–Fock": 7.24, "MP2": 7.079, "CCSD(T)": 6.957, "ZBL": 5.327, "Kr–C": 4.499, "Molière": 5.859}, {"distance_Å": 1.8, "r²SCAN": 2.952, "LDA": 3.019, "PBE0": 3.348, "ωB97M-V": 3.889, "Hartree–Fock": 4.169, "MP2": 4.203, "CCSD(T)": 4.071, "ZBL": 3.009, "Kr–C": 2.361, "Molière": 2.966}, {"distance_Å": 2.0, "r²SCAN": 1.543, "LDA": 1.752, "PBE0": 1.972, "ωB97M-V": 2.547, "Hartree–Fock": 2.643, "MP2": 2.814, "CCSD(T)": 2.681, "ZBL": 1.764, "Kr–C": 1.257, "Molière": 1.52}, {"distance_Å": 2.2, "r²SCAN": 0.823, "LDA": 1.135, "PBE0": 1.272, "ωB97M-V": 1.727, "Hartree–Fock": 1.836, "MP2": 2.106, "CCSD(T)": 1.735, "ZBL": 1.067, "Kr–C": 0.678, "Molière": 0.787}, {"distance_Å": 2.4, "r²SCAN": 0.439, "LDA": 0.568, "PBE0": 0.814, "ωB97M-V": 1.141, "Hartree–Fock": 1.307, "MP2": 1.501, "CCSD(T)": 1.138, "ZBL": 0.662, "Kr–C": 0.368, "Molière": 0.411}, {"distance_Å": 2.6, "r²SCAN": 0.178, "LDA": 0.184, "PBE0": 0.394, "ωB97M-V": 0.737, "Hartree–Fock": 0.83, "MP2": 1.081, "CCSD(T)": 0.73, "ZBL": 0.42, "Kr–C": 0.202, "Molière": 0.216}, {"distance_Å": 2.8, "r²SCAN": -0.076, "LDA": -0.047, "PBE0": 0.132, "ωB97M-V": 0.31, "Hartree–Fock": 0.501, "MP2": 0.73, "CCSD(T)": 0.379, "ZBL": 0.271, "Kr–C": 0.111, "Molière": 0.114}, {"distance_Å": 3.0, "r²SCAN": -0.213, "LDA": -0.287, "PBE0": -0.103, "ωB97M-V": -0.001, "Hartree–Fock": 0.295, "MP2": 0.392, "CCSD(T)": 0.054, "ZBL": 0.178, "Kr–C": 0.062, "Molière": 0.061}], "closest_approach": {"about": "The turning point of a head-on collision with that energy in the centre-of-mass frame, by interpolating each method's energies.", "values": [{"energy_eV": 1, "distance_Å": {"r²SCAN": 2.137, "LDA": 2.244, "PBE0": 2.314, "ωB97M-V": 2.466, "Hartree–Fock": 2.522, "MP2": 2.644, "CCSD(T)": 2.461, "ZBL": 2.227, "Kr–C": 2.074, "Molière": 2.127}, "formulas'_errors_in_%_of_r²SCAN's_distance": {"ZBL": 4.2, "Kr–C": -3.0, "Molière": -0.5}, "of_the_methods_but_Hartree–Fock": {"spread_in_%_of_r²SCAN's_distance": 23.7, "against_ZBL": "they disagree on the sign"}}, {"energy_eV": 3, "distance_Å": {"r²SCAN": 1.795, "LDA": 1.802, "PBE0": 1.839, "ωB97M-V": 1.919, "Hartree–Fock": 1.94, "MP2": 1.964, "CCSD(T)": 1.945, "ZBL": 1.801, "Kr–C": 1.725, "Molière": 1.797}, "formulas'_errors_in_%_of_r²SCAN's_distance": {"ZBL": 0.3, "Kr–C": -3.9, "Molière": 0.1}, "of_the_methods_but_Hartree–Fock": {"spread_in_%_of_r²SCAN's_distance": 9.4, "against_ZBL": "they disagree on the sign"}}, {"energy_eV": 10, "distance_Å": {"r²SCAN": 1.447, "LDA": 1.439, "PBE0": 1.456, "ωB97M-V": 1.473, "Hartree–Fock": 1.494, "MP2": 1.484, "CCSD(T)": 1.481, "ZBL": 1.395, "Kr–C": 1.361, "Molière": 1.446}, "formulas'_errors_in_%_of_r²SCAN's_distance": {"ZBL": -3.6, "Kr–C": -5.9, "Molière": -0.1}, "of_the_methods_but_Hartree–Fock": {"spread_in_%_of_r²SCAN's_distance": 3.2, "against_ZBL": "all stop the atoms farther apart"}}, {"energy_eV": 30, "distance_Å": {"r²SCAN": 1.13, "LDA": 1.123, "PBE0": 1.133, "ωB97M-V": 1.139, "Hartree–Fock": 1.153, "MP2": 1.144, "CCSD(T)": 1.143, "ZBL": 1.073, "Kr–C": 1.054, "Molière": 1.14}, "formulas'_errors_in_%_of_r²SCAN's_distance": {"ZBL": -5.0, "Kr–C": -6.6, "Molière": 0.9}, "of_the_methods_but_Hartree–Fock": {"spread_in_%_of_r²SCAN's_distance": 1.9, "against_ZBL": "all stop the atoms farther apart"}}, {"energy_eV": 100, "distance_Å": {"r²SCAN": 0.796, "LDA": 0.792, "PBE0": 0.797, "ωB97M-V": 0.799, "Hartree–Fock": 0.806, "MP2": 0.801, "CCSD(T)": 0.801, "ZBL": 0.77, "Kr–C": 0.76, "Molière": 0.827}, "formulas'_errors_in_%_of_r²SCAN's_distance": {"ZBL": -3.2, "Kr–C": -4.5, "Molière": 3.9}, "of_the_methods_but_Hartree–Fock": {"spread_in_%_of_r²SCAN's_distance": 1.1, "against_ZBL": "all stop the atoms farther apart"}}, {"energy_eV": 300, "distance_Å": {"r²SCAN": 0.558, "LDA": 0.556, "PBE0": 0.558, "ωB97M-V": 0.558, "Hartree–Fock": 0.562, "MP2": 0.56, "CCSD(T)": 0.56, "ZBL": 0.541, "Kr–C": 0.536, "Molière": 0.572}, "formulas'_errors_in_%_of_r²SCAN's_distance": {"ZBL": -2.9, "Kr–C": -3.9, "Molière": 2.5}, "of_the_methods_but_Hartree–Fock": {"spread_in_%_of_r²SCAN's_distance": 0.7, "against_ZBL": "all stop the atoms farther apart"}}, {"energy_eV": 1000, "distance_Å": {"r²SCAN": 0.3452, "LDA": 0.3447, "PBE0": 0.3453, "ωB97M-V": 0.3454, "Hartree–Fock": 0.3464, "MP2": 0.3457, "CCSD(T)": 0.3457, "ZBL": 0.3451, "Kr–C": 0.341, "Molière": 0.3464}, "formulas'_errors_in_%_of_r²SCAN's_distance": {"ZBL": 0.0, "Kr–C": -1.2, "Molière": 0.3}, "of_the_methods_but_Hartree–Fock": {"spread_in_%_of_r²SCAN's_distance": 0.3, "against_ZBL": "they disagree on the sign"}}, {"energy_eV": 3000, "distance_Å": {"r²SCAN": 0.2105, "LDA": 0.2103, "PBE0": 0.2105, "ωB97M-V": 0.2105, "Hartree–Fock": 0.2108, "MP2": 0.2106, "CCSD(T)": 0.2106, "ZBL": 0.2112, "Kr–C": 0.2071, "Molière": 0.2038}, "formulas'_errors_in_%_of_r²SCAN's_distance": {"ZBL": 0.3, "Kr–C": -1.6, "Molière": -3.2}, "of_the_methods_but_Hartree–Fock": {"spread_in_%_of_r²SCAN's_distance": 0.2, "against_ZBL": "all stop the atoms closer together"}}]}, "momentum_transfer_cross_section": {"about": "The classical scattering integral of 1 − cos θ over the impact area, at that energy in the centre-of-mass frame, by our own quadrature. A calculated curve counts only where it's positive, so the pair's attraction is left out. The nuclear stopping is the energy that the moving atom loses to one at rest, integrated over the impact area, and so is that area times half its loss in a head-on collision. It's for the elements' mean masses, and leaves out electronic stopping.", "values": [{"energy_eV": 100, "area_Å²": {"r²SCAN": 2.52, "LDA": 2.49, "PBE0": 2.53, "ωB97M-V": 2.54, "Hartree–Fock": 2.59, "MP2": 2.55, "CCSD(T)": 2.55, "ZBL": 2.31, "Kr–C": 2.25, "Molière": 2.67}, "formulas'_errors_in_%_of_r²SCAN's_area": {"ZBL": -8.3, "Kr–C": -10.8, "Molière": 5.7}, "nuclear_stopping": {"Li on Ba": {"energy_in_the_laboratory_eV": 105, "eV_Å²": {"r²SCAN": 24.3, "ZBL": 22.2}}, "Ba on Li": {"energy_in_the_laboratory_eV": 2079, "eV_Å²": {"r²SCAN": 480.0, "ZBL": 440.0}}}}, {"energy_eV": 300, "area_Å²": {"r²SCAN": 1.27, "LDA": 1.26, "PBE0": 1.28, "ωB97M-V": 1.28, "Hartree–Fock": 1.3, "MP2": 1.28, "CCSD(T)": 1.28, "ZBL": 1.19, "Kr–C": 1.17, "Molière": 1.36}, "formulas'_errors_in_%_of_r²SCAN's_area": {"ZBL": -6.3, "Kr–C": -8.4, "Molière": 7.0}, "nuclear_stopping": {"Li on Ba": {"energy_in_the_laboratory_eV": 315, "eV_Å²": {"r²SCAN": 36.8, "ZBL": 34.5}}, "Ba on Li": {"energy_in_the_laboratory_eV": 6236, "eV_Å²": {"r²SCAN": 728.0, "ZBL": 682.0}}}}, {"energy_eV": 1000, "area_Å²": {"r²SCAN": 0.53, "LDA": 0.528, "PBE0": 0.531, "ωB97M-V": 0.531, "Hartree–Fock": 0.536, "MP2": 0.532, "CCSD(T)": 0.532, "ZBL": 0.515, "Kr–C": 0.505, "Molière": 0.547}, "formulas'_errors_in_%_of_r²SCAN's_area": {"ZBL": -2.8, "Kr–C": -4.8, "Molière": 3.2}, "nuclear_stopping": {"Li on Ba": {"energy_in_the_laboratory_eV": 1051, "eV_Å²": {"r²SCAN": 51.0, "ZBL": 49.6}}, "Ba on Li": {"energy_in_the_laboratory_eV": 20788, "eV_Å²": {"r²SCAN": 1010.0, "ZBL": 981.0}}}}, {"energy_eV": 3000, "area_Å²": {"r²SCAN": 0.209, "LDA": 0.209, "PBE0": 0.209, "ωB97M-V": 0.209, "Hartree–Fock": 0.21, "MP2": 0.21, "CCSD(T)": 0.21, "ZBL": 0.21, "Kr–C": 0.203, "Molière": 0.204}, "formulas'_errors_in_%_of_r²SCAN's_area": {"ZBL": 0.2, "Kr–C": -2.8, "Molière": -2.7}, "nuclear_stopping": {"Li on Ba": {"energy_in_the_laboratory_eV": 3152, "eV_Å²": {"r²SCAN": 60.4, "ZBL": 60.5}}, "Ba on Li": {"energy_in_the_laboratory_eV": 62363, "eV_Å²": {"r²SCAN": 1200.0, "ZBL": 1200.0}}}}]}, "electronic_states": {"about": "In r²SCAN. The screening is the energy as a share of the bare nuclei's repulsion. The spin is the excess of electrons with one spin over those with the other, or 2S. Where S² is well over S(S + 1), the determinant mixes several spin states, and its spin needn't be the true ground state's. Other methods' spins are given where their lowest configuration's differs. A dipole is positive if the second atom's end is. The next configuration's energy is over the lowest's, and is given only where one that was run lies within 1 eV. It has to differ in its numbers of σ, π, δ or φ electrons, or of doubly filled orbitals.", "values": [{"distance_Å": 0.1, "screening": 0.459, "electrons": "25 σ, 26 π, 8 δ", "spin": 3, "S²": 3.8, "highest_filled_level_eV": -2.08, "dipole_D": 0.3, "spin_in_other_methods": {"PBE0": 1, "ωB97M-V": 1, "Hartree–Fock": 5, "MP2": 5, "CCSD(T)": 1}, "next_configuration_eV": 0.01, "starts_tried": 19}, {"distance_Å": 0.125, "screening": 0.397, "electrons": "25 σ, 26 π, 8 δ", "spin": 3, "S²": 3.75, "highest_filled_level_eV": -2.0, "dipole_D": 0.78, "spin_in_other_methods": {"Hartree–Fock": 1}, "starts_tried": 20}, {"distance_Å": 0.15, "screening": 0.349, "electrons": "25 σ, 26 π, 8 δ", "spin": 3, "S²": 3.75, "highest_filled_level_eV": -2.47, "dipole_D": 1.18, "starts_tried": 19}, {"distance_Å": 0.2, "screening": 0.274, "electrons": "25 σ, 26 π, 8 δ", "spin": 3, "S²": 3.75, "highest_filled_level_eV": -2.57, "dipole_D": 1.46, "starts_tried": 19}, {"distance_Å": 0.25, "screening": 0.216, "electrons": "25 σ, 26 π, 8 δ", "spin": 3, "S²": 3.75, "highest_filled_level_eV": -2.57, "dipole_D": 1.55, "starts_tried": 19}, {"distance_Å": 0.3, "screening": 0.172, "electrons": "25 σ, 26 π, 8 δ", "spin": 3, "S²": 3.75, "highest_filled_level_eV": -2.63, "dipole_D": 1.69, "starts_tried": 18}, {"distance_Å": 0.35, "screening": 0.14, "electrons": "25 σ, 26 π, 8 δ", "spin": 3, "S²": 3.75, "highest_filled_level_eV": -2.36, "dipole_D": 1.76, "spin_in_other_methods": {"Hartree–Fock": 1}, "starts_tried": 18}, {"distance_Å": 0.4, "screening": 0.116, "electrons": "25 σ, 26 π, 8 δ", "spin": 3, "S²": 3.75, "highest_filled_level_eV": -1.54, "dipole_D": 2.09, "spin_in_other_methods": {"ωB97M-V": 1, "Hartree–Fock": 1, "MP2": 1, "CCSD(T)": 1}, "next_configuration_eV": 0.51, "starts_tried": 17}, {"distance_Å": 0.45, "screening": 0.0983, "electrons": "26 σ, 25 π, 8 δ", "spin": 1, "S²": 0.84, "highest_filled_level_eV": -2.91, "dipole_D": 4.26, "next_configuration_eV": 0.27, "starts_tried": 16}, {"distance_Å": 0.5, "screening": 0.0835, "electrons": "26 σ, 25 π, 8 δ", "spin": 3, "S²": 3.75, "highest_filled_level_eV": -2.49, "dipole_D": -0.12, "spin_in_other_methods": {"LDA": 1, "PBE0": 1, "ωB97M-V": 1, "MP2": 1, "CCSD(T)": 1}, "next_configuration_eV": 0.07, "starts_tried": 20}, {"distance_Å": 0.6, "screening": 0.0603, "electrons": "25 σ, 26 π, 8 δ", "spin": 3, "S²": 3.76, "highest_filled_level_eV": -2.91, "dipole_D": -0.69, "next_configuration_eV": 0.49, "starts_tried": 15}, {"distance_Å": 0.7, "screening": 0.0438, "electrons": "25 σ, 26 π, 8 δ", "spin": 3, "S²": 3.76, "highest_filled_level_eV": -2.97, "dipole_D": -0.05, "starts_tried": 15}, {"distance_Å": 0.8, "screening": 0.0325, "electrons": "25 σ, 26 π, 8 δ", "spin": 3, "S²": 3.76, "highest_filled_level_eV": -3.21, "dipole_D": 1.12, "starts_tried": 15}, {"distance_Å": 0.9, "screening": 0.0248, "electrons": "25 σ, 26 π, 8 δ", "spin": 3, "S²": 3.76, "highest_filled_level_eV": -3.34, "dipole_D": 2.07, "starts_tried": 15}, {"distance_Å": 1.0, "screening": 0.0193, "electrons": "25 σ, 26 π, 8 δ", "spin": 3, "S²": 3.76, "highest_filled_level_eV": -3.3, "dipole_D": 2.76, "starts_tried": 15}, {"distance_Å": 1.1, "screening": 0.0151, "electrons": "25 σ, 26 π, 8 δ", "spin": 3, "S²": 3.76, "highest_filled_level_eV": -3.24, "dipole_D": 3.28, "starts_tried": 15}, {"distance_Å": 1.2, "screening": 0.0117, "electrons": "25 σ, 26 π, 8 δ", "spin": 3, "S²": 3.76, "highest_filled_level_eV": -3.19, "dipole_D": 3.67, "next_configuration_eV": 0.98, "starts_tried": 15}, {"distance_Å": 1.3, "screening": 0.00898, "electrons": "25 σ, 26 π, 8 δ", "spin": 3, "S²": 3.76, "highest_filled_level_eV": -3.15, "dipole_D": 3.92, "next_configuration_eV": 0.9, "starts_tried": 15}, {"distance_Å": 1.4, "screening": 0.00682, "electrons": "25 σ, 26 π, 8 δ", "spin": 3, "S²": 3.76, "highest_filled_level_eV": -3.12, "dipole_D": 4.05, "next_configuration_eV": 0.84, "starts_tried": 15}, {"distance_Å": 1.5, "screening": 0.00514, "electrons": "25 σ, 26 π, 8 δ", "spin": 3, "S²": 3.76, "highest_filled_level_eV": -3.09, "dipole_D": 4.06, "next_configuration_eV": 0.79, "starts_tried": 15}, {"distance_Å": 1.6, "screening": 0.00386, "electrons": "25 σ, 26 π, 8 δ", "spin": 3, "S²": 3.75, "highest_filled_level_eV": -3.07, "dipole_D": 3.98, "next_configuration_eV": 0.75, "starts_tried": 15}, {"distance_Å": 1.8, "screening": 0.0022, "electrons": "25 σ, 26 π, 8 δ", "spin": 3, "S²": 3.75, "highest_filled_level_eV": -3.0, "dipole_D": 3.67, "next_configuration_eV": 0.66, "starts_tried": 15}, {"distance_Å": 2.0, "screening": 0.00128, "electrons": "25 σ, 26 π, 8 δ", "spin": 3, "S²": 3.75, "highest_filled_level_eV": -2.88, "dipole_D": 3.38, "next_configuration_eV": 0.53, "starts_tried": 15}, {"distance_Å": 2.2, "screening": 0.000748, "electrons": "25 σ, 26 π, 8 δ", "spin": 3, "S²": 3.75, "highest_filled_level_eV": -2.69, "dipole_D": 3.31, "spin_in_other_methods": {"ωB97M-V": 1, "CCSD(T)": 1}, "next_configuration_eV": 0.36, "starts_tried": 18}, {"distance_Å": 2.4, "screening": 0.000435, "electrons": "25 σ, 26 π, 8 δ", "spin": 3, "S²": 3.75, "highest_filled_level_eV": -2.49, "dipole_D": 3.47, "spin_in_other_methods": {"LDA": 1, "PBE0": 1, "ωB97M-V": 1, "Hartree–Fock": 1, "MP2": 1, "CCSD(T)": 1}, "next_configuration_eV": 0.14, "starts_tried": 18}, {"distance_Å": 2.6, "screening": 0.000191, "electrons": "26 σ, 25 π, 8 δ", "spin": 1, "S²": 1.09, "highest_filled_level_eV": -2.8, "dipole_D": 1.09, "next_configuration_eV": 0.07, "starts_tried": 17}, {"distance_Å": 2.8, "screening": -8.78e-05, "electrons": "26 σ, 25 π, 8 δ", "spin": 1, "S²": 1.08, "highest_filled_level_eV": -2.56, "dipole_D": 0.99, "next_configuration_eV": 0.2, "starts_tried": 18}, {"distance_Å": 3.0, "screening": -0.000264, "electrons": "26 σ, 25 π, 8 δ", "spin": 1, "S²": 1.09, "highest_filled_level_eV": -2.39, "dipole_D": 0.92, "next_configuration_eV": 0.02, "starts_tried": 18}]}, "convergence_with_the_basis": [{"distance_Å": 0.2, "r²SCAN_eV": {"double_zeta": 3326.6, "triple_zeta": 3319.0, "quadruple_zeta": 3316.6}, "triple_over_quadruple_in_%": 0.1}, {"distance_Å": 0.6, "r²SCAN_eV": {"double_zeta": 245.2, "triple_zeta": 243.1, "quadruple_zeta": 242.9}, "triple_over_quadruple_in_%": 0.1}, {"distance_Å": 1.1, "r²SCAN_eV": {"double_zeta": 33.61, "triple_zeta": 33.17, "quadruple_zeta": 33.11}, "triple_over_quadruple_in_%": 0.2}, {"distance_Å": 1.8, "r²SCAN_eV": {"double_zeta": 3.137, "triple_zeta": 2.952, "quadruple_zeta": 2.933}, "triple_over_quadruple_in_%": 0.6}], "against_VASP": {"about": "How close VASP's PAW files can come. These are other runs than those above: r²SCAN without spin and with Fermi smearing of 0.3 eV, for the pair and its atoms, so that both codes treat spin and occupations alike. The values are free energies. VASP had its PBE-made files, a cubic box of 11 Å and the stated cutoff. Its error is against PySCF with all electrons, and includes those of its frozen cores, its overlapping spheres, its cutoff and its box, and that of PySCF's basis. The box's reached 3.5% in tests with Cs, at 3 eV. VASP's error is given as a percentage only where the all-electron repulsion is over 3 eV. A null is a run that didn't converge or finish, as VASP's may not where its spheres overlap far.", "values": [{"distance_Å": 0.6, "all_electrons_eV": 243.7, "VASP_eV": {"Li and Ba_sv at 400 eV": 116.6, "Li_sv and Ba_sv at 500 eV": 231.9, "Li_AE_GW and Ba_sv_GW at 900 eV": 233.7}, "error_in_%": {"Li and Ba_sv at 400 eV": -52.2, "Li_sv and Ba_sv at 500 eV": -4.9, "Li_AE_GW and Ba_sv_GW at 900 eV": -4.1}}, {"distance_Å": 0.7, "all_electrons_eV": 152.0, "VASP_eV": {"Li and Ba_sv at 400 eV": 89.11, "Li_sv and Ba_sv at 500 eV": 143.8, "Li_AE_GW and Ba_sv_GW at 900 eV": 154.9}, "error_in_%": {"Li and Ba_sv at 400 eV": -41.4, "Li_sv and Ba_sv at 500 eV": -5.4, "Li_AE_GW and Ba_sv_GW at 900 eV": 1.9}}, {"distance_Å": 0.8, "all_electrons_eV": 99.12, "VASP_eV": {"Li and Ba_sv at 400 eV": 70.19, "Li_sv and Ba_sv at 500 eV": 83.06, "Li_AE_GW and Ba_sv_GW at 900 eV": 103.2}, "error_in_%": {"Li and Ba_sv at 400 eV": -29.2, "Li_sv and Ba_sv at 500 eV": -16.2, "Li_AE_GW and Ba_sv_GW at 900 eV": 4.1}}, {"distance_Å": 0.9, "all_electrons_eV": 67.59, "VASP_eV": {"Li and Ba_sv at 400 eV": 56.01, "Li_sv and Ba_sv at 500 eV": 42.89, "Li_AE_GW and Ba_sv_GW at 900 eV": 69.84}, "error_in_%": {"Li and Ba_sv at 400 eV": -17.1, "Li_sv and Ba_sv at 500 eV": -36.5, "Li_AE_GW and Ba_sv_GW at 900 eV": 3.3}}, {"distance_Å": 1.0, "all_electrons_eV": 47.58, "VASP_eV": {"Li and Ba_sv at 400 eV": 43.92, "Li_sv and Ba_sv at 500 eV": 24.86, "Li_AE_GW and Ba_sv_GW at 900 eV": 48.44}, "error_in_%": {"Li and Ba_sv at 400 eV": -7.7, "Li_sv and Ba_sv at 500 eV": -47.8, "Li_AE_GW and Ba_sv_GW at 900 eV": 1.8}}, {"distance_Å": 1.1, "all_electrons_eV": 34.0, "VASP_eV": {"Li and Ba_sv at 400 eV": 33.35, "Li_sv and Ba_sv at 500 eV": 27.76, "Li_AE_GW and Ba_sv_GW at 900 eV": 34.29}, "error_in_%": {"Li and Ba_sv at 400 eV": -1.9, "Li_sv and Ba_sv at 500 eV": -18.4, "Li_AE_GW and Ba_sv_GW at 900 eV": 0.8}}, {"distance_Å": 1.2, "all_electrons_eV": 24.37, "VASP_eV": {"Li and Ba_sv at 400 eV": 24.77, "Li_sv and Ba_sv at 500 eV": 26.23, "Li_AE_GW and Ba_sv_GW at 900 eV": 24.48}, "error_in_%": {"Li and Ba_sv at 400 eV": 1.7, "Li_sv and Ba_sv at 500 eV": 7.6, "Li_AE_GW and Ba_sv_GW at 900 eV": 0.5}}, {"distance_Å": 1.3, "all_electrons_eV": 17.43, "VASP_eV": {"Li and Ba_sv at 400 eV": 18.16, "Li_sv and Ba_sv at 500 eV": 19.53, "Li_AE_GW and Ba_sv_GW at 900 eV": 17.51}, "error_in_%": {"Li and Ba_sv at 400 eV": 4.2, "Li_sv and Ba_sv at 500 eV": 12.1, "Li_AE_GW and Ba_sv_GW at 900 eV": 0.5}}, {"distance_Å": 1.4, "all_electrons_eV": 12.45, "VASP_eV": {"Li and Ba_sv at 400 eV": 13.22, "Li_sv and Ba_sv at 500 eV": 13.81, "Li_AE_GW and Ba_sv_GW at 900 eV": 12.54}, "error_in_%": {"Li and Ba_sv at 400 eV": 6.1, "Li_sv and Ba_sv at 500 eV": 10.9, "Li_AE_GW and Ba_sv_GW at 900 eV": 0.7}}, {"distance_Å": 1.5, "all_electrons_eV": 8.921, "VASP_eV": {"Li and Ba_sv at 400 eV": 9.591, "Li_sv and Ba_sv at 500 eV": 9.735, "Li_AE_GW and Ba_sv_GW at 900 eV": 9.0}, "error_in_%": {"Li and Ba_sv at 400 eV": 7.5, "Li_sv and Ba_sv at 500 eV": 9.1, "Li_AE_GW and Ba_sv_GW at 900 eV": 0.9}}, {"distance_Å": 1.6, "all_electrons_eV": 6.436, "VASP_eV": {"Li and Ba_sv at 400 eV": 6.977, "Li_sv and Ba_sv at 500 eV": 6.946, "Li_AE_GW and Ba_sv_GW at 900 eV": 6.509}, "error_in_%": {"Li and Ba_sv at 400 eV": 8.4, "Li_sv and Ba_sv at 500 eV": 7.9, "Li_AE_GW and Ba_sv_GW at 900 eV": 1.1}}, {"distance_Å": 1.8, "all_electrons_eV": 3.483, "VASP_eV": {"Li and Ba_sv at 400 eV": 3.787, "Li_sv and Ba_sv at 500 eV": 3.673, "Li_AE_GW and Ba_sv_GW at 900 eV": 3.541}, "error_in_%": {"Li and Ba_sv at 400 eV": 8.7, "Li_sv and Ba_sv at 500 eV": 5.4, "Li_AE_GW and Ba_sv_GW at 900 eV": 1.7}}]}, "notes_on_the_results": {"doubts": ["At 0.5 Å a coupled-cluster amplitude is over 0.25, so one determinant describes the pair poorly, and MP2 and CCSD(T) are less sure there."]}, "run_times": ["a free atom's levels in PySCF, in r²SCAN and then Hartree–Fock, to choose its frozen core, 2 runs (1 atoms): 3 to 6 s each on 16 vCPUs (AMD EPYC).", "all-electron runs of a free atom in PySCF: a search of its configurations in r²SCAN, and then LDA, PBE0, ωB97M-V, Hartree–Fock, MP2 and CCSD(T), 2 runs (1 atoms): 7 to 151 s each on 16 vCPUs (AMD EPYC).", "all-electron runs of the pair at each distance in PySCF: a search of its configurations in r²SCAN, and then LDA, PBE0, ωB97M-V, Hartree–Fock, MP2 and CCSD(T) (2 atoms): 3,893 s on 32 vCPUs (AMD EPYC).", "a search of the pair's configurations, in all-electron Hartree–Fock in PySCF (2 atoms): 723 s on 16 vCPUs (Intel Xeon).", "all-electron r²SCAN single points without spin in PySCF, of the pair and its atoms (2 atoms): 53 s on 16 vCPUs (AMD EPYC)."]}